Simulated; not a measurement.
{"formula": "Sc2CrGa3", "space_group": "P6_3/mmc", "property": "plasma frequency and Fermi velocity", "method": {"name": "r²SCAN", "program": "The DFT code and BoltzTraP2 26.3.1", "known_error": "In our tests on 28 metals, its plasma frequencies missed the measured ones by 13% in the median and were mostly too high, most of all in the magnets Fe and FeSn, at 1.7 and 2.6 times the measured."}, "notes": ["BoltzTraP2 interpolated the bands from 198 irreducible k-points. The sums over the Fermi surface are at 300 K, without spin–orbit coupling. The plasma frequency is Drude's, unscreened. All electrons are taken to have one mean free path λ, which isn't calculated. Correlations that make electrons heavier are left out.", "These are the figures of the magnetic order that is given, and can change much with that order.", "The remaining notes are on the crystal's structure and ground state.", "r²SCAN puts the magnetic metals Cr, Fe and Co too low in energy beside many of their compounds, so one that has been made can seem unstable, most of all where that element is among its competing phases.", "r²SCAN can give a metal moments that are too large, or that the real one lacks, and can choose the wrong order."], "structure": {"cell": {"a": 5.357, "c": 8.303}, "sites": [["Sc", "4f", "1/3", "2/3", 0.0563], ["Cr", "2a", 0, 0, 0], ["Ga", "6h", 0.8304, 0.6608, 0.25]], "relaxed_in": "r²SCAN", "starting_structure": "a calculated one from the Alexandria database"}, "values": {"plasma_frequency_eV": 2.16, "rms_fermi_velocity_1e5_m_per_s": 3.69, "resistivity_times_mean_free_path_1e-16_ohm_m2": 40.5, "lowest_plasma_frequency_eV": 1.95, "highest_plasma_frequency_eV": 2.25, "resistivity_times_mean_free_path_along_best_axis_1e-16_ohm_m2": 36.5, "resistivity_times_mean_free_path_along_worst_axis_1e-16_ohm_m2": 52.1, "spin_polarisation_of_current_percent": -59}, "ground_state": {"method": "r²SCAN", "program": "dft", "energy_above_hull_meV_per_atom": 21, "magnetic_order": "ferromagnetic"}, "notes_on_the_results": {"notes": ["The plasma frequency is 2.25 eV in the ab plane and 1.95 along c, with a root mean square of 2.16.", "The resistivity times λ is 36.5 × 10⁻¹⁶ Ω m² in the ab plane and 52.1 along c, with a harmonic mean of 40.5.", "The mean plasma frequency is 0.97 eV for the majority spin and 1.92 eV for the minority spin, which add in squares. In these sums the two spins have 0.06 and 0.17 states per eV and atom, with root-mean-square velocities of 3.31 and 3.80 × 10⁵ m/s. With one relaxation time, the current's spin polarisation is 59%, in favour of the minority spin."]}, "run_times": {"this_property": ["r²SCAN single point with band energies, 5 runs (12 atoms, 486 k-points, spin-polarised): from 17 s (bands at 48 k-points) to 32 s (bands at 320 k-points) on 16 vCPUs, summing to 2.1 min.", "BoltzTraP2, band interpolation and Boltzmann transport, 3 runs (12 atoms): from 5 s (15 bands, 48 irreducible k-points) to 6 s (14 bands, 198 irreducible k-points) on 4 vCPUs (AMD EPYC), summing to 17 s.", "Together these used 35 vCPU-minutes."]}}